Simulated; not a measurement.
{"formula": "TlCeTeS", "space_group": "R3m", "property": "band gap", "method": {"name": "HSE06, without phonons or spin–orbit coupling", "program": "dft", "known_error": "We have no test on such magnets, and in our tests on 44 magnetic insulators of 3d metals HSE06 missed the measured gap by 0.7 eV on average."}, "notes": ["Whether the gap is direct is judged in the zone of the magnetic cell, which is twice as large as the crystal's primitive cell and folds its bands.", "Spin–orbit coupling, which is left out, splits a partly filled f shell, and may change this gap markedly.", "The remaining notes are on the crystal's structure and ground state.", "r²SCAN leaves the 4f electron of trivalent Ce at the Fermi level, which can make an insulator a metal. A partly filled 4f shell has several states in r²SCAN, and a calculation can end in one that is up to 0.1 eV per atom above the lowest.", "r²SCAN+rVV10 can choose the wrong magnetic order, or give one to a crystal that really has none."], "caution": "The crystal's structure or ground state is in some doubt; see the notes after the results.", "structure": {"cell": {"a": 4.393, "c": 23.112}, "sites": [["Tl", "3a", 0, 0, 0], ["Ce", "3a", 0, 0, 0.488], ["Te", "3a", 0, 0, 0.2399], ["S", "3a", 0, 0, 0.7649]], "relaxed_in": "r²SCAN+rVV10", "starting_structure": "a calculated one from the Open Quantum Materials Database"}, "values": {"band_gap_eV": 1.95, "gap_type": "indirect", "least_direct_gap_eV": 2.74, "band_gap_with_spin_orbit_eV": null}, "ground_state": {"method": "r²SCAN+rVV10", "program": "dft", "energy_above_hull_meV_per_atom": 61, "band_gap_eV": 0.87, "band_gap_with_spin_orbit_eV": 0.78, "magnetic_order": "antiferromagnetic", "kind_of_order_is_decided_in_this_method": false}, "notes_on_the_results": {"notes": ["HSE06 with spin–orbit coupling isn't set up here for magnets. The change that the coupling makes in r²SCAN+rVV10 would leave a gap of 1.86 eV, but what it does to this partly filled shell there needn't hold in HSE06.", "The remaining notes are on the crystal's structure and ground state.", "The magnetic order is undecided, since the states that were compared may fill their orbitals differently."]}, "run_times": {"this_property": ["HSE06 single point with band energies, with its SCF unconverged (8 atoms, 49 k-points, bands at 4 k-points, spin-polarised): 38 s on 16 vCPUs (Intel Xeon).", "HSE06 single point with band energies (8 atoms, 49 k-points, bands at 4 k-points, spin-polarised): 4.6 min on 16 vCPUs (Intel Xeon).", "Together these used 83 vCPU-minutes."]}}